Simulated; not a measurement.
{"formula": "Ca8Fe5Al3O20", "space_group": "P1", "property": "electric field gradients and quadrupole couplings", "method": {"name": "r²SCAN+U (U = 2.5 eV on Fe)", "program": "dft", "known_error": "In our tests on 74 crystals, none a known magnet or with a U, 83 quadrupole couplings lay typically 10% from the measured ones, but small ones can be far off, and in four salts with nearly degenerate d orbitals Fe's Mössbauer splittings were mostly 1.6 to 3 times too large."}, "notes": ["The gradients are for atoms at rest. Vzz is the tensor's principal value of largest size. A coupling is the size of eQVzz/h, for the isotope's tabulated quadrupole moment Q (Stone, IAEA, INDC(NDS)-0833, 2021). A site's number counts its element's sites in the structure's order.", "The gradients are those of the magnetic state, whose order, uneven filling of the orbitals or slight distortion can give a site a gradient or an asymmetry that the structure's symmetry forbids. Where it makes a site's atoms differ, the largest is given. An NQR line leaves out the hyperfine field of that order, which would split it.", "The remaining notes are on the crystal's structure and ground state.", "In our tests on oxides, the gap in r²SCAN with a U missed measured ones by 0.5 eV on average, and was about as often too wide as too narrow.", "r²SCAN+U can choose the wrong magnetic order, or give one to a crystal that really has none."], "caution": "Some of these results are doubtful; see the notes after them.", "values": {"sites": {"Ca1": {"Vzz_1e21_V_per_m2": 1.96, "asymmetry": 0.58, "isotope": "43Ca", "quadrupole_coupling_size_MHz": 1.93, "highest_NQR_line_MHz": 0.399}, "Ca2": {"Vzz_1e21_V_per_m2": 2.18, "asymmetry": 0.44, "isotope": "43Ca", "quadrupole_coupling_size_MHz": 2.15, "highest_NQR_line_MHz": 0.452}, "Ca3": {"Vzz_1e21_V_per_m2": 1.68, "asymmetry": 0.44, "isotope": "43Ca", "quadrupole_coupling_size_MHz": 1.66, "highest_NQR_line_MHz": 0.348}, "Ca4": {"Vzz_1e21_V_per_m2": 2.13, "asymmetry": 0.85, "isotope": "43Ca", "quadrupole_coupling_size_MHz": 2.1, "highest_NQR_line_MHz": 0.415}, "Ca5": {"Vzz_1e21_V_per_m2": 2.13, "asymmetry": 0.82, "isotope": "43Ca", "quadrupole_coupling_size_MHz": 2.1, "highest_NQR_line_MHz": 0.418}, "Ca6": {"Vzz_1e21_V_per_m2": 1.67, "asymmetry": 0.48, "isotope": "43Ca", "quadrupole_coupling_size_MHz": 1.64, "highest_NQR_line_MHz": 0.343}, "Ca7": {"Vzz_1e21_V_per_m2": 2.36, "asymmetry": 0.39, "isotope": "43Ca", "quadrupole_coupling_size_MHz": 2.33, "highest_NQR_line_MHz": 0.492}, "Ca8": {"Vzz_1e21_V_per_m2": 1.75, "asymmetry": 0.67, "isotope": "43Ca", "quadrupole_coupling_size_MHz": 1.73, "highest_NQR_line_MHz": 0.353}, "Fe1": {"Vzz_1e21_V_per_m2": -9.41, "asymmetry": 0.24}, "Fe2": {"Vzz_1e21_V_per_m2": -8.97, "asymmetry": 0.12}, "Fe3": {"Vzz_1e21_V_per_m2": -9.04, "asymmetry": 0.15}, "Fe4": {"Vzz_1e21_V_per_m2": -9.33, "asymmetry": 0.22}, "Fe5": {"Vzz_1e21_V_per_m2": 7.59, "asymmetry": 0.14}, "Al1": {"Vzz_1e21_V_per_m2": 2.7, "asymmetry": 0.14, "Vzz_axis": "towards a neighbouring O", "isotope": "27Al", "quadrupole_coupling_size_MHz": 9.56, "highest_NQR_line_MHz": 2.86}, "Al2": {"Vzz_1e21_V_per_m2": 2.79, "asymmetry": 0.12, "Vzz_axis": "towards a neighbouring O", "isotope": "27Al", "quadrupole_coupling_size_MHz": 9.9, "highest_NQR_line_MHz": 2.96}, "Al3": {"Vzz_1e21_V_per_m2": 2.51, "asymmetry": 0.2, "Vzz_axis": "towards a neighbouring O", "isotope": "27Al", "quadrupole_coupling_size_MHz": 8.91, "highest_NQR_line_MHz": 2.65}, "O1": {"Vzz_1e21_V_per_m2": 4.13, "asymmetry": 0.22, "isotope": "17O", "quadrupole_coupling_size_MHz": 2.56, "highest_NQR_line_MHz": 0.759}, "O2": {"Vzz_1e21_V_per_m2": 4.13, "asymmetry": 0.22, "isotope": "17O", "quadrupole_coupling_size_MHz": 2.56, "highest_NQR_line_MHz": 0.76}, "O3": {"Vzz_1e21_V_per_m2": 3.62, "asymmetry": 0.33, "isotope": "17O", "quadrupole_coupling_size_MHz": 2.24, "highest_NQR_line_MHz": 0.659}, "O4": {"Vzz_1e21_V_per_m2": 3.65, "asymmetry": 0.25, "isotope": "17O", "quadrupole_coupling_size_MHz": 2.26, "highest_NQR_line_MHz": 0.669}, "O5": {"Vzz_1e21_V_per_m2": 3.93, "asymmetry": 0.42, "isotope": "17O", "quadrupole_coupling_size_MHz": 2.43, "highest_NQR_line_MHz": 0.707}, "O6": {"Vzz_1e21_V_per_m2": 3.93, "asymmetry": 0.39, "isotope": "17O", "quadrupole_coupling_size_MHz": 2.43, "highest_NQR_line_MHz": 0.71}, "O7": {"Vzz_1e21_V_per_m2": 4.33, "asymmetry": 0.96, "isotope": "17O", "quadrupole_coupling_size_MHz": 2.68, "highest_NQR_line_MHz": 0.714}, "O8": {"Vzz_1e21_V_per_m2": 4.24, "asymmetry": 0.9, "isotope": "17O", "quadrupole_coupling_size_MHz": 2.62, "highest_NQR_line_MHz": 0.706}, "O9": {"Vzz_1e21_V_per_m2": 4.28, "asymmetry": 0.95, "isotope": "17O", "quadrupole_coupling_size_MHz": 2.65, "highest_NQR_line_MHz": 0.707}, "O10": {"Vzz_1e21_V_per_m2": 4.29, "asymmetry": 0.9, "isotope": "17O", "quadrupole_coupling_size_MHz": 2.65, "highest_NQR_line_MHz": 0.714}, "O11": {"Vzz_1e21_V_per_m2": 3.86, "asymmetry": 0.41, "isotope": "17O", "quadrupole_coupling_size_MHz": 2.39, "highest_NQR_line_MHz": 0.696}, "O12": {"Vzz_1e21_V_per_m2": 3.99, "asymmetry": 0.4, "isotope": "17O", "quadrupole_coupling_size_MHz": 2.47, "highest_NQR_line_MHz": 0.72}, "O13": {"Vzz_1e21_V_per_m2": 3.62, "asymmetry": 0.25, "isotope": "17O", "quadrupole_coupling_size_MHz": 2.24, "highest_NQR_line_MHz": 0.665}, "O14": {"Vzz_1e21_V_per_m2": 3.63, "asymmetry": 0.34, "isotope": "17O", "quadrupole_coupling_size_MHz": 2.25, "highest_NQR_line_MHz": 0.66}, "O15": {"Vzz_1e21_V_per_m2": 4.15, "asymmetry": 0.22, "isotope": "17O", "quadrupole_coupling_size_MHz": 2.57, "highest_NQR_line_MHz": 0.763}, "O16": {"Vzz_1e21_V_per_m2": 4.12, "asymmetry": 0.21, "isotope": "17O", "quadrupole_coupling_size_MHz": 2.55, "highest_NQR_line_MHz": 0.759}, "O17": {"Vzz_1e21_V_per_m2": 4.04, "asymmetry": 0.37, "isotope": "17O", "quadrupole_coupling_size_MHz": 2.5, "highest_NQR_line_MHz": 0.731}, "O18": {"Vzz_1e21_V_per_m2": 4.63, "asymmetry": 0.33, "isotope": "17O", "quadrupole_coupling_size_MHz": 2.87, "highest_NQR_line_MHz": 0.843}, "O19": {"Vzz_1e21_V_per_m2": 4.67, "asymmetry": 0.31, "isotope": "17O", "quadrupole_coupling_size_MHz": 2.89, "highest_NQR_line_MHz": 0.851}, "O20": {"Vzz_1e21_V_per_m2": 4.02, "asymmetry": 0.39, "isotope": "17O", "quadrupole_coupling_size_MHz": 2.49, "highest_NQR_line_MHz": 0.726}}}, "structure": {"cell": {"a": 5.428, "b": 8.341, "c": 10.579, "alpha": 108.48, "beta": 90.01, "gamma": 108.91}, "sites": [["Ca", "1a", 0, 0, 0], ["Ca", "1a", 0.0006, 0.9999, 0.4967], ["Ca", "1a", 0.2901, 0.5787, 0.1437], ["Ca", "1a", 0.2916, 0.5797, 0.6435], ["Ca", "1a", 0.5425, 0.9992, 0.7483], ["Ca", "1a", 0.5445, 1.0004, 0.2492], ["Ca", "1a", 0.8333, 0.5791, 0.3905], ["Ca", "1a", 0.8347, 0.5789, 0.8957], ["Fe", "1a", 0.231, 0.2893, 0.2971], ["Fe", "1a", 0.2341, 0.2934, 0.799], ["Fe", "1a", 0.6006, 0.2864, 0.5463], ["Fe", "1a", 0.603, 0.2889, 0.048], ["Fe", "1a", 0.917, 0.7891, 0.7001], ["Al", "1a", 0.4168, 0.789, 0.4457], ["Al", "1a", 0.4175, 0.79, 0.9541], ["Al", "1a", 0.9173, 0.7899, 0.1995], ["O", "1a", 0.1749, 0.8104, 0.081], ["O", "1a", 0.1784, 0.8092, 0.328], ["O", "1a", 0.1835, 0.8117, 0.5754], ["O", "1a", 0.19, 0.8136, 0.835], ["O", "1a", 0.225, 0.519, 0.3862], ["O", "1a", 0.2285, 0.521, 0.8941], ["O", "1a", 0.2794, 0.2889, 0.118], ["O", "1a", 0.2795, 0.2896, 0.6185], ["O", "1a", 0.5551, 0.2911, 0.3683], ["O", "1a", 0.5546, 0.2884, 0.8686], ["O", "1a", 0.6064, 0.0571, 0.5207], ["O", "1a", 0.6089, 0.061, 0.0293], ["O", "1a", 0.6453, 0.7665, 0.8233], ["O", "1a", 0.6498, 0.7653, 0.5638], ["O", "1a", 0.6551, 0.7689, 0.3178], ["O", "1a", 0.6605, 0.7703, 0.071], ["O", "1a", 0.8354, 0.5198, 0.139], ["O", "1a", 0.8408, 0.509, 0.6419], ["O", "1a", 0.9937, 0.0694, 0.7802], ["O", "1a", 0.9989, 0.0595, 0.2755]], "relaxed_in": "r²SCAN+U (U = 2.5 eV on Fe)", "starting_structure": "a calculated one from the Materials Project"}, "ground_state": {"method": "r²SCAN+U", "program": "dft", "energy_above_hull_meV_per_atom": 13, "magnetic_order": "antiferromagnetic"}, "notes_on_the_results": {"notes": ["By Löwdin's projections, Al1's p orbital along the axis of Vzz holds 0.45 electrons, and the two across it 0.47 each on average; Al2's p orbital along the axis of Vzz holds 0.45 electrons, and the two across it 0.47 each on average; Al3's p orbital along the axis of Vzz holds 0.44 electrons, and the two across it 0.46 each on average. These counts move charge from anions to cations, so they compare only between sites with like neighbours, and to about 0.03 electron. In our tests an imbalance of under 0.2 electron followed the gradient poorly.", "Where the asymmetry is near 1, Vzz's sign and axis say little."]}, "run_times": {"this_property": ["r²SCAN+U single point with electric field gradients (72 atoms, 60 k-points, spin-polarised): 13 min on 16 vCPUs (AMD EPYC).", "r²SCAN+U single point (72 atoms, 60 k-points, spin-polarised): 19 min on 16 vCPUs (AMD EPYC).", "Together these used 8.4 vCPU-hours."]}}